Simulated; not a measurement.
{"material": "amorphous SiO₂/largely crystalline HfO₂ with an oxide layer of Ce, at 10.9×10¹⁴ cations/cm²", "family": "thinner and thicker dipole layers between amorphous silica and largely crystalline hafnia", "design": {"dopant": "Ce", "codopant": null, "share": 50, "cations": 12}, "added_cations_1e14_per_cm2": {"Ce": 10.88}, "method": "Learned potentials made this structure. NEP89 quenched the two films, and PET-MAD relaxed them, and then, with every mass set to 25 u, melted the middle of the stack at 5000 K, held it at 3200 K for 4.5 ps, cooled it to 1400 K in 9 ps and then to 100 K, and relaxed it. r²SCAN at 500 eV (PAW, Γ point, dipole correction) then relaxed it for up to 12 steps, towards 0.12 eV/Å. Atoms tagged 0 stayed where the potentials put them, and those tagged 2 moved as one body. The undoped stacks' and crystalline oxides' values were calculated beforehand in the DFT code, with the same PAW files. A threshold shift is the vacuum step of a blank, which is the same stack with a layer of HfO₂, less this stack's. The blank's layer has as many cations as this one. What HSE06 adds to the blank is taken from a blank with eight. No cell was tested for whether bonds still join the silica to the hafnia.", "check_against_measurements": "At this dose the method failed its check. With La, Al and Y, mean shifts from the blank were 0.37 V off, where predicting no shift gives 0.29, though the three came out in the measured order. From the stack with no layer, which wasn't the check's zero, they were 0.20 V off. The measured values were interpolated or scaled from other doses, and the other elements and quantities are unchecked at this one. No measured shift was compared for Ce.", "limits": "There is no silicon channel, gate metal or fixed charge, and the layer was put at the interface by hand. The potentials have no explicit long-range electrostatics. PET-MAD's energies favour large dipoles more than r²SCAN's do, so it probably exaggerates differences between layers. The slab's free faces can set its gap. The melt's height is fixed by an assumed volume for each oxide, which the added thickness mostly repeats.", "note": "This is one small glass. Its step scatters from glass to glass by 0.6 to 1.2 V, depending on the layer, so only the mean of many is a prediction. A state's shares are as the DFT code divides it among the atoms, and another division would give other shares.", "zero_of_the_shifts": "The blank only adds HfO₂ to HfO₂, which should shift nothing, yet its vacuum step lies 0.41 ± 0.05 V from that of the stack with no layer, for an unknown cause. So the zero of these shifts is unsure by about that much, and those from the blank were mostly more negative than the measured ones.", "threshold_shift_of_all_cells_V": {"mean": -0.742, "standard_error": 0.063, "cells": 125, "mean_from_the_stack_with_no_layer": -0.341}, "r2SCAN": {"vacuum_step_hafnia_less_silica_eV": -1.05, "slab_gap_eV": 1.104, "highest_filled_state_shares": {"O": 0.9, "Si": 0.0, "Hf": 0.03, "Ce": 0.06}, "lowest_empty_state_shares": {"O": 0.04, "Si": 0.0, "Hf": 0.0, "Ce": 0.95}, "threshold_shift_V": -0.514, "largest_force_left_eV_per_angstrom": 0.064, "dopants": {"Ce": {"effective_coordination_number": 5.17, "oxygen_bond_angstrom": 2.252, "share_of_its_oxygens_on_Si": 0.44, "share_of_its_oxygens_on_Hf": 0.54}}, "Si_O_Si_bridges": 38, "oxygens_on_one_Si": 20, "O_O_bonds": 0}, "structure_from_the_learned_potentials": {"cell_angstrom": [10.5, 10.5, 31.0], "elements": "O O O O O O Si O O O O O Si Si O O Si O O Si O O Si Si O O O Si O Si Si O O O O O Si O O O Si O O Si Si Si O Si Si Si Si Si O O Si Si O O O O O Si O O Si O O O O O O O Hf O Hf Hf O Hf Hf Hf O Hf O O O O O O O Hf Hf O Hf Hf O O O O Hf O O O Hf O O O O Hf O O O O O Hf O O O Hf Hf Hf O Hf O O O Hf Hf O O O O O O O O O O Hf Hf O O O Hf O O Ce O O Ce O O O O Ce Ce O O O O O O Ce O O O Ce O Ce Ce O O Ce O Ce O O O Ce O Ce", "tags": "110111010000111101000011111101010110011010100010111110011111100110000001211121212222122121212111212211212112111221112111122221221122122221211122111111111111111111111111111111111111", "positions_angstrom": [[6.744, 3.82, 11.209], [4.74, 5.738, 16.842], [5.738, 10.232, 6.254], [2.044, 9.458, 12.991], [4.887, 4.168, 13.086], [4.158, 2.031, 10.389], [6.43, 6.566, 7.483], [2.308, 7.454, 11.478], [1.25, 0.537, 7.368], [0.655, 1.933, 5.247], [3.642, 8.702, 6.693], [6.142, 5.999, 9.004], [2.741, 2.83, 10.731], [5.174, 6.862, 9.995], [10.044, 1.29, 9.0], [8.216, 9.616, 11.062], [0.728, 7.141, 7.884], [1.921, 1.975, 9.618], [9.621, 7.134, 5.337], [8.644, 1.46, 8.222], [10.139, 5.967, 7.641], [3.02, 0.403, 5.575], [5.954, 4.93, 12.068], [8.13, 3.266, 10.542], [8.342, 4.936, 15.041], [9.05, 2.473, 11.627], [9.409, 7.354, 11.682], [4.982, 2.876, 14.114], [0.461, 9.756, 5.142], [6.574, 9.483, 11.197], [0.999, 1.764, 8.404], [4.849, 5.813, 11.2], [2.16, 6.698, 7.231], [0.863, 7.264, 9.445], [10.433, 4.339, 16.427], [4.944, 6.432, 6.768], [1.363, 0.512, 5.751], [7.742, 2.388, 9.216], [6.316, 9.63, 12.806], [7.773, 0.113, 7.996], [4.232, 0.485, 9.806], [8.379, 9.39, 5.825], [7.166, 0.356, 15.106], [7.14, 9.61, 6.882], [4.124, 10.233, 6.632], [3.674, 7.267, 7.404], [0.253, 4.832, 12.503], [10.28, 2.947, 6.232], [0.906, 8.789, 13.956], [9.613, 8.97, 11.626], [2.053, 9.071, 11.388], [1.511, 4.69, 16.287], [1.921, 4.712, 14.719], [0.056, 8.493, 7.288], [9.87, 8.713, 5.836], [5.924, 0.144, 14.044], [3.135, 9.964, 10.534], [9.898, 9.376, 13.259], [2.387, 4.404, 10.594], [0.707, 7.195, 13.896], [8.998, 4.543, 10.007], [9.252, 5.818, 6.285], [8.962, 2.128, 6.77], [6.02, 8.046, 10.693], [9.111, 3.709, 15.786], [9.746, 4.379, 5.641], [3.961, 7.389, 8.999], [6.796, 8.162, 7.546], [7.65, 5.815, 6.69], [4.055, 0.388, 8.126], [0.745, 3.134, 7.548], [5.735, 0.027, 10.274], [5.207, 6.684, 24.328], [9.108, 4.098, 21.591], [7.946, 7.978, 17.28], [7.023, 7.362, 21.461], [5.206, 2.8, 25.801], [10.216, 8.887, 21.797], [3.457, 4.096, 25.431], [6.544, 4.993, 16.451], [1.707, 2.8, 25.804], [6.958, 9.347, 25.429], [10.457, 0.317, 24.043], [6.957, 2.846, 23.847], [4.132, 9.731, 20.831], [5.21, 8.052, 25.799], [5.207, 10.492, 25.853], [5.907, 3.316, 15.372], [3.455, 2.845, 23.846], [3.272, 7.862, 21.675], [3.457, 9.346, 25.429], [0.033, 0.204, 20.811], [6.955, 4.096, 25.431], [0.049, 5.682, 21.35], [5.978, 3.706, 18.102], [1.775, 6.592, 22.233], [3.457, 0.318, 24.039], [7.106, 5.466, 20.787], [8.705, 6.682, 24.329], [10.46, 8.096, 23.842], [0.916, 1.187, 14.381], [3.32, 4.726, 20.067], [10.457, 9.344, 25.43], [1.742, 1.641, 22.191], [3.458, 5.568, 24.042], [5.898, 0.294, 19.106], [7.08, 2.649, 20.344], [1.707, 6.682, 24.327], [6.149, 8.873, 17.266], [8.613, 1.493, 22.273], [1.195, 4.021, 21.607], [8.708, 8.051, 25.8], [8.707, 10.493, 25.858], [6.791, 3.778, 21.929], [1.777, 6.077, 17.119], [3.202, 7.663, 19.664], [10.458, 2.844, 23.849], [10.163, 0.413, 18.699], [10.295, 2.376, 21.56], [3.161, 3.41, 21.641], [10.146, 5.348, 19.44], [5.208, 1.433, 24.328], [3.458, 8.095, 23.844], [1.707, 5.242, 25.854], [5.207, 5.242, 25.856], [4.83, 9.023, 18.926], [1.707, 1.432, 24.331], [8.708, 2.801, 25.804], [4.947, 4.212, 22.112], [3.288, 2.086, 20.143], [8.703, 5.242, 25.857], [6.956, 5.568, 24.041], [1.818, 9.288, 21.993], [6.961, 8.097, 23.843], [1.707, 8.05, 25.798], [6.96, 0.32, 24.041], [1.708, 10.491, 25.856], [2.374, 0.308, 20.717], [10.456, 4.096, 25.433], [6.335, 8.038, 19.751], [5.15, 7.134, 22.198], [8.98, 6.863, 22.211], [8.709, 1.433, 24.332], [10.455, 5.568, 24.043], [0.498, 9.447, 10.914], [0.203, 5.603, 10.539], [9.26, 2.454, 14.806], [0.27, 7.66, 20.398], [2.511, 5.834, 12.981], [8.857, 8.33, 15.552], [2.163, 2.381, 12.168], [8.117, 3.346, 17.016], [6.731, 6.919, 15.54], [3.879, 3.845, 18.364], [6.389, 1.405, 17.2], [1.665, 10.154, 18.937], [1.042, 9.36, 15.459], [2.268, 3.408, 16.962], [4.661, 10.072, 14.9], [9.898, 2.318, 19.545], [5.406, 1.541, 22.234], [9.526, 0.178, 15.513], [3.53, 2.385, 14.618], [3.474, 8.732, 17.338], [7.798, 6.05, 17.801], [8.448, 4.222, 19.194], [3.794, 7.031, 14.024], [2.582, 1.01, 15.853], [4.672, 7.785, 15.757], [8.179, 9.211, 21.439], [4.284, 1.543, 17.235], [8.605, 6.807, 13.888], [5.638, 1.596, 13.357], [6.764, 0.508, 21.144], [8.414, 0.529, 17.539], [6.995, 5.936, 12.791], [9.729, 8.875, 18.115], [0.225, 2.62, 12.987], [0.457, 1.005, 16.973], [1.447, 7.869, 18.301]]}, "structure_after_r2SCAN": {"cell_angstrom": [10.5, 10.5, 31.0], "elements": "O O O O O O Si O O O O O Si Si O O Si O O Si O O Si Si O O O Si O Si Si O O O O O Si O O O Si O O Si Si Si O Si Si Si Si Si O O Si Si O O O O O Si O O Si O O O O O O O Hf O Hf Hf O Hf Hf Hf O Hf O O O O O O O Hf Hf O Hf Hf O O O O Hf O O O Hf O O O O Hf O O O O O Hf O O O Hf Hf Hf O Hf O O O Hf Hf O O O O O O O O O O Hf Hf O O O Hf O O Ce O O Ce O O O O Ce Ce O O O O O O Ce O O O Ce O Ce Ce O O Ce O Ce O O O Ce O Ce", "tags": "110111010000111101000011111101010110011010100010111110011111100110000001211121212222122121212111212211212112111221112111122221221122122221211122111111111111111111111111111111111111", "positions_angstrom": [[6.758, 3.813, 11.186], [4.836, 5.678, 16.793], [5.738, 10.232, 6.254], [2.112, 9.408, 12.955], [4.949, 4.14, 13.069], [4.176, 2.026, 10.325], [6.43, 6.566, 7.483], [2.367, 7.416, 11.433], [1.25, 0.537, 7.368], [0.655, 1.933, 5.247], [3.642, 8.702, 6.693], [6.142, 5.999, 9.004], [2.794, 2.852, 10.687], [5.182, 6.866, 9.989], [10.045, 1.284, 8.996], [8.267, 9.596, 11.042], [0.728, 7.141, 7.884], [1.875, 2.001, 9.654], [9.621, 7.134, 5.337], [8.644, 1.46, 8.222], [10.139, 5.967, 7.641], [3.02, 0.403, 5.575], [5.997, 4.928, 12.055], [8.145, 3.28, 10.513], [8.416, 4.83, 14.984], [9.089, 2.507, 11.592], [9.446, 7.329, 11.667], [5.068, 2.831, 14.074], [0.461, 9.756, 5.142], [6.62, 9.472, 11.17], [0.999, 1.764, 8.404], [4.881, 5.823, 11.215], [2.16, 6.698, 7.231], [0.85, 7.277, 9.444], [10.49, 4.228, 16.401], [4.944, 6.432, 6.768], [1.363, 0.512, 5.751], [7.744, 2.39, 9.206], [6.376, 9.586, 12.784], [7.773, 0.113, 7.996], [4.269, 0.47, 9.787], [8.379, 9.39, 5.825], [7.25, 0.309, 15.079], [7.14, 9.61, 6.882], [4.124, 10.233, 6.632], [3.674, 7.267, 7.404], [0.301, 4.808, 12.448], [10.28, 2.947, 6.232], [0.973, 8.73, 13.908], [9.66, 8.941, 11.601], [2.109, 9.027, 11.348], [1.571, 4.566, 16.222], [1.906, 4.613, 14.642], [0.056, 8.493, 7.288], [9.87, 8.713, 5.836], [6.013, 0.113, 14.015], [3.175, 9.95, 10.513], [9.964, 9.328, 13.236], [2.465, 4.432, 10.543], [0.767, 7.138, 13.845], [8.98, 4.568, 9.964], [9.252, 5.818, 6.285], [8.962, 2.128, 6.77], [6.051, 8.046, 10.662], [9.175, 3.608, 15.735], [9.746, 4.379, 5.641], [3.961, 7.389, 8.999], [6.796, 8.162, 7.546], [7.65, 5.815, 6.69], [4.055, 0.388, 8.126], [0.745, 3.134, 7.548], [5.773, 0.029, 10.273], [5.318, 6.493, 24.276], [9.224, 3.931, 21.554], [8.046, 7.86, 17.254], [7.145, 7.169, 21.405], [5.317, 2.609, 25.75], [10.34, 8.716, 21.767], [3.568, 3.905, 25.38], [6.623, 4.91, 16.427], [1.818, 2.61, 25.752], [7.069, 9.156, 25.377], [10.568, 0.126, 23.991], [7.068, 2.656, 23.795], [4.247, 9.553, 20.78], [5.32, 7.861, 25.748], [5.318, 10.302, 25.802], [5.989, 3.26, 15.334], [3.566, 2.654, 23.795], [3.393, 7.697, 21.643], [3.568, 9.156, 25.377], [0.129, 0.045, 20.784], [7.066, 3.905, 25.38], [0.178, 5.5, 21.325], [6.073, 3.621, 18.044], [1.891, 6.427, 22.182], [3.568, 0.128, 23.988], [7.236, 5.283, 20.726], [8.816, 6.492, 24.278], [10.571, 7.906, 23.791], [1.004, 1.154, 14.366], [3.374, 4.584, 20.062], [10.568, 9.153, 25.379], [1.864, 1.46, 22.148], [3.569, 5.378, 23.991], [5.976, 0.145, 19.048], [7.204, 2.474, 20.25], [1.817, 6.492, 24.275], [6.253, 8.752, 17.223], [8.698, 1.347, 22.21], [1.303, 3.834, 21.583], [8.818, 7.86, 25.749], [8.817, 10.302, 25.807], [6.938, 3.578, 21.873], [1.865, 5.936, 17.066], [3.337, 7.484, 19.614], [10.569, 2.653, 23.798], [10.262, 0.271, 18.678], [10.416, 2.208, 21.531], [3.285, 3.23, 21.612], [10.294, 5.177, 19.418], [5.319, 1.242, 24.277], [3.569, 7.905, 23.793], [1.818, 5.051, 25.803], [5.317, 5.052, 25.804], [4.952, 8.844, 18.885], [1.818, 1.242, 24.279], [8.819, 2.611, 25.752], [5.09, 4.014, 22.03], [3.398, 1.931, 20.095], [8.814, 5.051, 25.806], [7.066, 5.378, 23.99], [1.939, 9.126, 21.95], [7.071, 7.906, 23.792], [1.817, 7.86, 25.746], [7.07, 0.13, 23.99], [1.819, 10.301, 25.805], [2.501, 0.148, 20.685], [10.567, 3.906, 25.382], [6.491, 7.888, 19.692], [5.275, 6.969, 22.135], [9.103, 6.69, 22.153], [8.82, 1.243, 24.281], [10.566, 5.378, 23.992], [0.548, 9.423, 10.898], [0.212, 5.579, 10.488], [9.338, 2.368, 14.738], [0.415, 7.518, 20.347], [2.6, 5.743, 12.908], [8.95, 8.269, 15.51], [2.27, 2.479, 12.169], [8.199, 3.204, 16.958], [6.868, 6.837, 15.509], [3.942, 3.767, 18.331], [6.464, 1.337, 17.2], [1.758, 9.982, 18.915], [1.125, 9.3, 15.405], [2.345, 3.292, 16.88], [4.749, 10.042, 14.872], [10.017, 2.167, 19.505], [5.503, 1.351, 22.177], [9.615, 0.13, 15.483], [3.624, 2.33, 14.568], [3.581, 8.594, 17.309], [7.933, 5.931, 17.753], [8.576, 4.066, 19.138], [3.84, 6.918, 14.007], [2.663, 0.943, 15.798], [4.799, 7.731, 15.679], [8.294, 9.04, 21.395], [4.37, 1.481, 17.198], [8.717, 6.741, 13.88], [5.743, 1.562, 13.313], [6.884, 0.342, 21.088], [8.517, 0.407, 17.522], [7.051, 5.911, 12.78], [9.799, 8.719, 18.096], [0.3, 2.614, 12.94], [0.56, 0.878, 16.964], [1.57, 7.729, 18.296]]}, "run_times": ["melt and quench of 2 cells with the learned potential PET-MAD, 64 runs (180 atoms): 2,544 to 5,465 s each on 4 vCPUs (AMD EPYC, Intel Xeon).", "r²SCAN relaxation, 127 runs (180 atoms): 558 to 12,392 s each on 16 vCPUs (AMD EPYC, Intel Xeon).", "HSE06 single point, 4 runs (180 atoms): 775 to 987 s each on 16 vCPUs (AMD EPYC, Intel Xeon)."]}